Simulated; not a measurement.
{"formula": "SrMg6Au4", "space_group": "P-6m2", "property": "Bader charges", "method": {"name": "r²SCAN, with Bader's analysis of the density", "program": "our DFT code", "known_error": "In our tests on over 100 crystals, our DFT code's and VASP's mean charges of an element differed by 0.01 e in the median, and by about 0.3 e at most, in perchlorates, where our DFT code's match a calculation with all the electrons."}, "notes": ["Sites are numbered by element in the order of the structure's list, and are given only where an element's atoms differ by 0.05 e or more.", "A Bader charge is not an oxidation state: in a salt it's usually smaller, and in an alloy it also counts how the atoms share the space.", "Our own script averages the atoms' charges, and gives any maximum of the density on a bond between two like atoms of a non-metal or metalloid to those atoms.", "Electrons between the atoms, as in an electride, count as an atom's unless the density has a maximum there.", "The values leave out spin–orbit coupling."], "values": {"mean_charges_e": {"Sr": 1.39, "Mg": 1.5, "Au": -2.59}, "charges_of_unlike_sites_e": {"Au1": -3.39, "Au2": -2.33}, "mean_basin_volumes_Å3": {"Sr": 20.6, "Mg": 7.2, "Au": 42.1}}, "structure": {"cell": {"a": 7.89, "c": 4.3}, "sites": [["Sr", "1a", 0, 0, 0], ["Mg", "3j", 0.5343, 0.4657, 0], ["Mg", "3k", 0.2021, 0.7979, 0.5], ["Au", "1c", "1/3", "2/3", 0], ["Au", "3k", 0.8013, 0.1987, 0.5]], "relaxed_in": "r²SCAN", "starting_structure": "a calculated one from the Alexandria database"}, "ground_state": {"method": "r²SCAN", "program": "our DFT code", "energy_above_hull_meV_per_atom": 5, "magnetic_order": "none"}, "run_times": {"this_property": ["Our DFT code, r²SCAN single point with Bader charges (11 atoms, 588 k-points): 42 s on 4 vCPUs (AMD EPYC)."]}}